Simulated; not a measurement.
{"formula": "TiNiZn", "space_group": "Cmcm", "property": "electric field gradients and quadrupole couplings", "method": {"name": "r²SCAN", "program": "our DFT code", "known_error": "In our tests on 74 crystals, 83 quadrupole couplings of various elements lay typically 10% from the measured ones, and within 25% four times in five, though small ones can be far off."}, "notes": ["The gradients are for atoms at rest. Vzz is the tensor's principal value of largest size. A coupling is the size of eQVzz/h, for the isotope's tabulated quadrupole moment Q (Stone, IAEA, INDC(NDS)-0833, 2021).", "The gradient at Ni is less sure than the known error says. In our repeats of gradients over 0.3 × 10²¹ V/m² that passed our other checks, our DFT code's and VASP's sizes differed by over a quarter at 17 of 48 sites of Ni and 12 of 44 of Ir, against 4% of all others."], "caution": "Some of these results are doubtful; see the notes after them.", "values": {"sites": {"Ti": {"Vzz_1e21_V_per_m2": -0.98, "asymmetry": 0.38, "isotope": "49Ti", "quadrupole_coupling_size_MHz": 5.82, "highest_NQR_line_MHz": 1.23}, "Ni": {"Vzz_1e21_V_per_m2": -2.52, "asymmetry": 0.04, "isotope": "61Ni", "quadrupole_coupling_size_MHz": 9.89, "highest_NQR_line_MHz": 4.94}, "Zn": {"Vzz_1e21_V_per_m2": 5.87, "asymmetry": 0.27, "Vzz_axis": "at 58° to its shortest bond (to Zn)", "isotope": "67Zn", "quadrupole_coupling_size_MHz": 17.3, "highest_NQR_line_MHz": 5.12}}}, "structure": {"cell": {"a": 4.077, "b": 7.911, "c": 4.974}, "sites": [["Ti", "4c", 0, 0.3074, 0.25], ["Ni", "4c", 0, 0.6209, 0.25], ["Zn", "4a", 0, 0, 0]], "relaxed_in": "r²SCAN", "starting_structure": "a calculated one from the Alexandria database"}, "ground_state": {"method": "r²SCAN", "program": "our DFT code", "energy_above_hull_meV_per_atom": 0, "magnetic_order": "none"}, "notes_on_the_results": {"notes": ["At Ti and Ni, a coarser mesh of k-points may change the gradient by up to a quarter, or by 0.04 × 10²¹ V/m² where it is small."]}, "run_times": {"this_property": ["Our DFT code, r²SCAN single point with electric field gradients (6 atoms, 5,280 k-points): 20 s on 16 vCPUs (AMD EPYC).", "Our DFT code, r²SCAN single point with electric field gradients (6 atoms, 2,240 k-points): 36 s on 4 vCPUs (AMD EPYC).", "Together these used 7.7 vCPU-minutes."]}}